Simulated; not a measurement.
{"formula": "C10H8Br2Cl2N2Pt", "space_group": "P-1", "property": "Bader charges", "method": {"name": "r²SCAN+rVV10, with Bader's analysis of the density", "program": "our DFT code", "known_error": "In our tests on over 100 crystals, our DFT code's and VASP's mean charges of an element differed by 0.01 e in the median, and by about 0.3 e at most, in perchlorates, where our DFT code's match a calculation with all the electrons."}, "notes": ["Sites are numbered by element in the order of the structure's list, and are given only where an element's atoms differ by 0.05 e or more.", "A Bader charge is not an oxidation state: in a salt it's usually smaller, and in an alloy it also counts how the atoms share the space.", "Our own script averages the atoms' charges, and gives any maximum of the density on a bond between two like atoms of a non-metal or metalloid to those atoms.", "The values leave out spin–orbit coupling.", "The remaining notes are on the crystal's structure and ground state.", "In a crystal of molecules, the gap in r²SCAN+rVV10 was typically 35 to 45% narrower than by G₀W₀ in our tests.", "With spin–orbit coupling a gap in r²SCAN+rVV10 is usually too narrow, so it needn't be nearer the real one than the gap without."], "values": {"mean_charges_e": {"N": -1.26, "H": 0.12, "Pt": 0.74, "C": 0.19, "Br": -0.04, "Cl": -0.53}, "charges_of_unlike_sites_e": {"C1": 0.01, "C2": -0.01, "C3": 0.5, "C4": 0.02, "C5": 0.02, "C6": 0.49, "C7": 0.55, "C8": -0.09, "C9": -0.1, "C10": 0.55}, "mean_basin_volumes_Å3": {"N": 11.4, "H": 5.8, "Pt": 20.8, "C": 10.2, "Br": 34.2, "Cl": 29.5}}, "structure": {"cell": {"a": 3.879, "b": 12.269, "c": 13.59, "alpha": 89.67, "beta": 83.85, "gamma": 83.33}, "sites": [["N", "2i", 0.0381, 0.9564, 0.1415], ["N", "2i", 0.3507, 0.5338, 0.6441], ["H", "2i", 0.0429, 0.5938, 0.9204], ["H", "2i", 0.0491, 0.6768, 0.612], ["H", "2i", 0.0979, 0.8743, 0.4146], ["H", "2i", 0.1277, 0.2483, 0.7024], ["H", "2i", 0.1559, 0.2783, 0.2107], ["H", "2i", 0.1624, 0.1895, 0.8781], ["H", "2i", 0.2426, 0.0989, 0.1721], ["H", "2i", 0.3629, 0.6074, 0.312], ["Pt", "1a", 0, 0, 0], ["Pt", "1h", 0.5, 0.5, 0.5], ["C", "2i", 0.021, 0.6483, 0.7699], ["C", "2i", 0.0414, 0.171, 0.7277], ["C", "2i", 0.0634, 0.1394, 0.8249], ["C", "2i", 0.0812, 0.8976, 0.3381], ["C", "2i", 0.1301, 0.5771, 0.843], ["C", "2i", 0.133, 0.6248, 0.6714], ["C", "2i", 0.1593, 0.024, 0.2037], ["C", "2i", 0.1784, 0.9968, 0.302], ["C", "2i", 0.3526, 0.4838, 0.8131], ["C", "2i", 0.4622, 0.4642, 0.7138], ["Br", "2i", 0.3243, 0.1011, 0.3854], ["Br", "2i", 0.4897, 0.6214, 0.0946], ["Cl", "2i", 0.2616, 0.8278, 0.9482], ["Cl", "2i", 0.3934, 0.3204, 0.5273]], "relaxed_in": "r²SCAN+rVV10", "starting_structure": "a measured one from the Crystallography Open Database"}, "ground_state": {"method": "r²SCAN+rVV10", "program": "our DFT code", "energy_above_hull_meV_per_atom": 288, "magnetic_order": "none"}, "run_times": {"this_property": ["Our DFT code, r²SCAN+rVV10 single point with Bader charges (50 atoms, 64 k-points): 24 s on 16 vCPUs (AMD EPYC)."]}}